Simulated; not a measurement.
{"property": "binding of a point defect to a dislocation", "host": "GaP", "host_structure": "zinc-blende", "dislocation": "30° Shockley partial", "burgers_vector": "1/6⟨112⟩, 2.23 Å long", "line": "⟨110⟩", "glide_plane": "{111}", "core": "Ga core", "form": "glide set, with its core atoms paired along the line", "defect": "Al in place of Ga", "series": ["Substitutes for Ga, and its vacancy, at the 30° Shockley partial (Ga core) in GaP, by defect", "Al in place of Ga at the dislocations of GaP, by dislocation"], "definition": "The defect's energy in the perfect crystal less that at its best place found at the core, each over the same cell without it, so that a positive value means attraction. The defect is defined by the atoms added and removed, and may take any shape. The main value has the Fermi level at the middle of each method's own gap, and on each side the charge that HSE06 makes stable there, among those found. The cores' own bands keep their filling.", "cell": "A periodic cell of 576 atoms, 15.4 Å long along the line, has two straight dislocations of opposite sign, joined by a ribbon of intrinsic stacking fault. Each lies 19 Å from the nearest other, and the cell was strained to cancel its mean stress, except along the line. The two cores are chemically unlike, and can carry opposite charges, which shifts each one's electrostatic potential. One dislocation takes the defect.", "method": "Plane-wave PAW DFT in our DFT code, at 0 K, with no vibrations or spin–orbit coupling. Every run has a cutoff of 330 eV (the middle of its fade, and below the program's default for many elements) and Gaussian smearing of 0.01 eV. r²SCAN relaxed the structures, at its own lattice. The values in HSE06 and a dielectric-dependent r²SCAN hybrid (10.7% exact exchange, which is 1/ε∞ in r²SCAN) are single points on those. Each supercell's energy follows our DFT code's search for lower electronic states, magnetic ones included. The reference is a perfect supercell of 576 atoms with the same length along the line. Forces are under 0.02 eV/Å, at the k-point (¼, ¼, ¼). Charged cells have Kumagai and Oba's correction, with r²SCAN's static permittivity (a mean of 11.4), and the two cells are aligned by the potential at the atoms farthest from the cores. A charge counts only where our own test finds its carriers bound to the defect, and not spread through the cell or along a core. A carrier that only a hybrid's own relaxation would trap is missed.", "search": "At the core the learned potential PET-MAD made 62 relaxations, from unlike sites and from random leaps. At each charge of the main search another learned potential relaxed 41 starts. DFT relaxed 24 structures: the lowest of those and some sites picked for their strain or bonding, and at other charges its own lowest and some with a bond opened. The perfect crystal was searched likewise, with 3 in DFT.", "known_errors": "This kind of calculation missed its small check against measurements. In Si, r²SCAN binds neutral O 44% and neutral B 90% more strongly than measured, and neutral Au 53% more weakly, though measurements average over sites. A weaker check of sites, mostly against images of nitride alloys, passed with 9 of 10: in eight cases in GaN, AlN and diamond (four from one experiment) r²SCAN puts the solute on the observed side of the core, as its size alone would, and in GaN it picks the dislocation that gathers more Al, but not the one that gathers more Mg. Binding energies in other hosts, and the charge levels, are unchecked. In 15 repeats, a cell with 1.8 times the atoms changed r²SCAN's binding by 0.025 eV (3%) on average, and by up to 0.08 eV (20%) for a charged dopant in GaAs. In 5, a longer line changed it by 0.016 eV (1%) on average. In 29 random cases, two searches from different seeds, one twice as wide and neither with exchanges of atoms, gave main values within 0.05 eV in 25. For a vacancy and an interstitial in SiC they differed by 0.6 and 0.7 eV (19 and 66%). In 6 cases the energy at some charge differed by over 0.1 eV, so the other charges and the levels are less sure. On 67 bindings in 14 semiconductors, r²SCAN in VASP differed by 0.024 eV (2%) on average, and at most by 0.18 eV (43%), for Cu in InP. That leaves out five in which VASP ended in another spin state, and those in which it gave no value. In 58 tests of r²SCAN, PBEsol and RPBE on small cells, these settings gave forces within 0.5% of those at 600 eV with the default cores.", "charge": {"at_the_core": 0, "in_the_perfect_crystal": 0}, "binding_energy_eV": {"r²SCAN": 0.04, "HSE06": 0.04, "dielectric-dependent r²SCAN hybrid": 0.04}, "by_charge": {"+2": {"r²SCAN at the core": "4 P at 2.37–2.43 Å, 0.0 μB, but not stable while the clean core is neutral, so the core itself may hold these carriers", "r²SCAN in the perfect crystal": "leaves holes in a band"}, "+1": {"r²SCAN at the core": "4 P at 2.37–2.43 Å, 1.0 μB, but not stable while the clean core is neutral, so the core itself may hold these carriers", "r²SCAN in the perfect crystal": "not calculated"}, "0": {"r²SCAN at the core": "4 P at 2.36–2.38 Å, 0.0 μB", "r²SCAN in the perfect crystal": "4 P at 2.36 Å, 0.0 μB", "binding_eV": {"r²SCAN": 0.04, "HSE06": 0.04}}, "−2": {"r²SCAN at the core": "changes the other dislocation's bonds, probably by passing carriers to it", "r²SCAN in the perfect crystal": "leaves electrons in a band"}}, "charge_levels": {"about": "Transitions between the charges that count, in eV above the perfect crystal's valence edge, so with no shallow, hydrogen-like ones. HSE06 has only the charges that r²SCAN makes stable, or nearly so, in or near its gap, at the core or in the crystal. The core's are given only within the window in which the clean core stays neutral, as judged by the clean array's bands and by opening a bond to trap two carriers.", "r²SCAN": {"crystal's_gap": 1.85, "in_the_perfect_crystal": "none found", "window": [0.42, 1.47], "at_the_core": "none found", "binding_eV_with_the_Fermi_level_at_the_window's_ends": [0.06, 0.04]}, "HSE06": {"crystal's_gap": 2.23, "in_the_perfect_crystal": "none found", "window": [0.71, 1.96], "at_the_core": "none found", "binding_eV_with_the_Fermi_level_at_the_window's_ends": [0.05, 0.04]}}, "by_place": {"about": "r²SCAN's binding at each unlike place that it relaxed, with the charge 0 there and in the perfect crystal.", "columns": ["x from the core's middle (Å)", "y", "the clean site's volume (% over the crystal's)", "nearest atoms", "binding (eV)"], "rows": [[3.2, 0.5, 1.1, "4 P at 2.36–2.38 Å", 0.04], [1.8, -2.6, 4.1, "4 P at 2.38–2.44 Å", 0.04], [1.8, -2.6, 5.1, "4 P at 2.38–2.43 Å", 0.04], [-3.0, 0.6, -0.1, "4 P at 2.36 Å", 0.03], [-1.7, -2.6, 3.7, "4 P at 2.34–2.46 Å", 0.03], [-9.5, -8.9, 0.2, "4 P at 2.36–2.37 Å", 0.0, "between the dislocations"], [-1.0, 3.8, -4.7, "4 P at 2.33–2.36 Å", -0.01], [0.1, 0.7, 1.2, "3 P + 1 Ga at 2.32–2.52 Å", -0.25]]}, "structures_in_r²SCAN": {"about": "Of the main states. Atoms are given in Å from the guest, with z along the line, and at the core y normal to {111}. The crystal's nearest neighbours are 2.36 Å apart. A Löwdin charge depends on its basis, and suits only a comparison of the two places.", "clean_core": {"period_ang": 7.71, "in_7.71_ang_of_line": {"rings_of_3_4_5_or_7_atoms": {"5": 3}, "atoms_without_their_four_usual_neighbours": {"Ga bonded to 1 Ga and 3 P": 2}}, "shortest_and_longest_bonds_ang": {"Ga–P": [2.32, 2.46], "Ga–Ga": [2.48, 2.48]}, "least_and_greatest_bond_angle_deg": [88, 128]}, "at_the_core": {"ang_from_the_core's_middle": 3.2, "side": "the extra half-plane's (compressed)", "clean_site's_Voronoi_volume_percent_over_the_crystal's": 1.1, "clean_site's_neighbours": {"P": 4}, "nearest_atoms": "4 P at 2.36–2.38 Å", "ang_off_its_site": 0.01, "host_atoms_that_moved_over_0.3_bonds": 0, "Lowdin_charge_e": 0.43, "moment_added_to_the_cell_muB": 0.0, "atoms": ["Al 0.00 0.00 0.00", "P -0.98 -0.85 -1.98", "P -1.19 -0.77 1.89", "P 2.22 -0.82 -0.13", "P 0.19 2.37 0.15", "Ga -1.36 -3.12 1.49", "Ga -0.86 3.19 -1.77", "Ga 0.09 -0.05 3.79", "Ga 2.03 -3.18 -0.36", "Ga 3.39 -0.02 1.78", "Ga -3.03 0.20 -2.32", "Ga 3.33 -0.02 -2.05", "Ga 0.09 -0.06 -3.92", "Ga -0.89 3.19 2.11", "Ga 2.40 3.15 0.06", "P -0.23 -3.96 -0.43", "Ga -1.32 -3.16 -2.38", "P -3.06 2.45 -1.62"]}, "in_the_perfect_crystal": {"nearest_atoms": "4 P at 2.36 Å", "ang_off_its_site": 0.0, "host_atoms_that_moved_over_0.3_bonds": 0, "Lowdin_charge_e": 0.41, "moment_added_to_the_cell_muB": 0.0, "relaxation_volume_from_the_cell's_pressure_ang3": 0.7, "atoms": ["Al 0.00 0.00 0.00", "P 1.11 -0.79 -1.93", "P 0.00 2.36 0.00", "P -2.23 -0.79 0.00", "P 1.11 -0.79 1.93", "Ga 0.00 0.00 -3.86", "Ga 3.34 0.00 -1.93", "Ga 3.34 0.00 1.93", "Ga 0.00 0.00 3.86", "Ga 1.11 -3.15 -1.93", "Ga 1.11 -3.15 1.93", "Ga 2.23 3.15 0.00", "Ga -3.34 0.00 -1.93", "Ga -2.23 -3.15 0.00", "Ga -3.34 0.00 1.93", "Ga -1.11 3.15 -1.93", "Ga -1.11 3.15 1.93"]}}, "run_times": ["r²SCAN relaxation of the host alone in the dipole's cell, with a search for lower electronic states, in our DFT code (576 atoms): 46 s on one H200.", "a search of a defect's sites and shapes, with the learned potential PET-MAD, 2 runs (576 atoms): 191 to 205 s each on 16 vCPUs (Intel Xeon).", "r²SCAN relaxation of the defect in the dipole's cell, with a search for lower electronic states, in our DFT code, 24 runs (576 atoms): 41 to 273 s each on one H100.", "relaxations with a learned potential, and not DFT, 7 runs (576 atoms): 4 to 8 s each on one shared H100.", "r²SCAN relaxation of the host after the guest has left, in the dipole's cell, with a search for lower electronic states, in our DFT code (576 atoms): 64 s on one H100.", "HSE06 single point of the defect in the dipole's cell, with a search for lower electronic states, in our DFT code, 2 runs (576 atoms): 88 to 100 s each on one H100.", "HSE06 single point of the host alone in the dipole's cell, with a search for lower electronic states, in our DFT code (576 atoms): 86 s on one H100.", "r²SCAN relaxation of carriers that the clean core traps, in the dipole's cell, with a search for lower electronic states, in our DFT code, 2 runs (576 atoms): 43 to 76 s each on one H100.", "HSE06 single point of carriers that the clean core traps, in the dipole's cell, with a search for lower electronic states, in our DFT code (576 atoms): 87 s on one H100.", "dielectric-dependent r²SCAN hybrid single point of the defect in the dipole's cell, with a search for lower electronic states, in our DFT code (576 atoms): 123 s on one H100.", "dielectric-dependent r²SCAN hybrid single point of the host alone in the dipole's cell, with a search for lower electronic states, in our DFT code (576 atoms): 116 s on one H200.", "r²SCAN relaxation of the host alone in the perfect supercell, with a search for lower electronic states, in our DFT code (576 atoms): 35 s on one H200.", "r²SCAN relaxation of the defect in the perfect supercell, with a search for lower electronic states, in our DFT code, 3 runs (576 atoms): 40 to 53 s each on one H100.", "HSE06 single point of the defect in the perfect supercell, with a search for lower electronic states, in our DFT code (576 atoms): 91 s on one H100.", "HSE06 single point of the host alone in the perfect supercell, with a search for lower electronic states, in our DFT code (576 atoms): 79 s on one H200.", "dielectric-dependent r²SCAN hybrid single point of the defect in the perfect supercell, with a search for lower electronic states, in our DFT code (576 atoms): 123 s on one H100.", "dielectric-dependent r²SCAN hybrid single point of the host alone in the perfect supercell, with a search for lower electronic states, in our DFT code (576 atoms): 112 s on one H200."]}